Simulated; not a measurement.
{"formula": "NH4Li2Be2F7", "space_group": "Pnma", "property": "band gap", "method": {"name": "HSE06, without phonons or spin–orbit coupling, but for the values that name the coupling", "program": "dft"}, "notes": ["Coordinates of k are in the reciprocal axes of the conventional cell."], "values": {"band_gap_eV": 9.62, "gap_type": "direct", "valence_top_at": "Γ", "conduction_bottom_at": "Γ", "least_direct_gap_eV": 9.62, "band_gap_with_spin_orbit_eV": 9.62}, "structure": {"cell": {"a": 10.065, "b": 11.958, "c": 4.85}, "sites": [["Li", "8d", 0.1561, -0.0004, 0.1857], ["Be", "8d", 0.093, 0.1328, 0.6829], ["N", "4c", 0.3521, 0.25, 0.2377], ["H", "4c", 0.2506, 0.25, 0.2533], ["H", "4c", 0.3939, 0.25, 0.4303], ["H", "8d", 0.1165, 0.6814, 0.6302], ["F", "4c", 0.1487, 0.25, 0.7839], ["F", "8d", 0.0544, 0.6247, 0.2395], ["F", "8d", 0.1092, 0.1263, 0.3692], ["F", "8d", 0.1754, 0.0382, 0.8194]], "relaxed_in": "r²SCAN", "starting_structure": "a measured one from the Crystallography Open Database"}, "ground_state": {"method": "r²SCAN", "program": "dft", "energy_above_hull_meV_per_atom": 0, "band_gap_eV": 8.15, "magnetic_order": "none"}, "notes_on_the_results": {"notes": ["The valence bands are as high at the zone-boundary point k = (0, 0.5, 0.5), to within 0.01 eV.", "Spin–orbit coupling doesn't change the gap in r²SCAN on this structure, and so is taken not to change HSE06's."], "on_the_method": {"known_error": "In our tests on 19 halides to which it gave over 6 eV, HSE06 was 2 eV narrower than the measured gap on average."}}, "run_times": {"this_property": ["HSE06 single point with band energies (64 atoms, 8 k-points, bands at 5 k-points): 32 s on 16 vCPUs (AMD EPYC).", "r²SCAN+SOC single point with band energies (64 atoms, 16 k-points, with a search for the band edges over many further k-points): 29 s on 16 vCPUs (AMD EPYC).", "Together these used 16 vCPU-minutes.", "Of these, the runs added for a study of the band edges with spin–orbit coupling (methods run: r²SCAN+SOC) used 7.7 vCPU-minutes.", "A calculation may also rest on runs that weren't added for it."]}}